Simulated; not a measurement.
{"material": "amorphous InGaO₃", "nominal_atomic_percent": {"Ga": 20.0, "In": 20.0, "O": 60.0}, "how_its_cells_were_made": "The learned potential PET-MAD-S 1.6 cooled 6 melts of about 100 atoms (starting temperature 3000 to 3400 K) at 66 to 230 K/ps, with its pressure corrected to DFT's, to 45% of their starting temperature, and then to 300 K in a few ps. VASP, in r²SCAN+rVV10 without spin, then relaxed each glass's atoms and volume at 0 K. Springs kept the hot anions from pairing. So fast a quench leaves more disorder than a real glass has, and the composition may really crystallise or unmix.", "cell": "Number 6 of 6. One cell's values scatter about the glass's.", "atoms_in_the_cell": {"Ga": 20, "In": 20, "O": 60}, "structure": {"method": "A learned potential's quench, last relaxed in r²SCAN+rVV10 by our DFT code.", "cubic_cell_side_angstrom": 10.937, "positions_angstrom": {"Ga": [[5.6, 2.08, 9.79], [1.55, 3.02, 6.47], [0.26, 8.56, 5.52], [1.91, 6.92, 3.77], [2.33, 0.09, 4.91], [0.09, 0.63, 0.04], [6.09, 9.4, 3.06], [2.01, 9.15, 10.32], [8.45, 0.56, 2.32], [3.01, 9.32, 2.73], [4.99, 10.33, 0.2], [5.36, 0.94, 5.17], [1.32, 4.13, 2.1], [8.69, 5.42, 10.62], [2.38, 6.2, 10.63], [6.24, 6.18, 6.89], [9.89, 6.0, 2.72], [9.53, 3.14, 1.35], [8.65, 2.48, 9.47], [8.57, 7.94, 6.55]], "In": [[7.68, 8.19, 0.87], [4.58, 7.82, 8.94], [7.02, 5.96, 4.08], [2.53, 5.91, 6.95], [8.26, 10.75, 5.73], [5.97, 2.81, 2.03], [10.39, 2.13, 4.62], [10.53, 7.65, 9.27], [4.88, 8.67, 5.81], [5.82, 4.98, 10.14], [8.04, 10.19, 9.31], [1.2, 3.21, 9.65], [9.95, 4.88, 7.27], [10.81, 9.09, 1.89], [3.38, 0.14, 8.04], [0.25, 0.13, 7.65], [4.15, 4.09, 4.34], [4.56, 6.57, 2.12], [3.01, 1.54, 1.66], [6.87, 3.17, 6.96]], "O": [[3.41, 9.24, 4.54], [4.67, 9.47, 7.68], [6.35, 7.56, 2.77], [1.21, 10.11, 0.68], [7.51, 9.98, 2.09], [4.21, 6.15, 0.12], [4.45, 0.68, 9.72], [10.39, 8.12, 7.31], [0.82, 8.56, 3.65], [7.75, 3.88, 10.3], [4.41, 6.84, 6.76], [7.83, 9.47, 7.39], [8.89, 5.29, 4.01], [8.7, 1.04, 4.04], [0.77, 5.67, 2.94], [9.41, 7.62, 2.02], [2.92, 3.4, 2.61], [9.33, 8.88, 5.11], [6.7, 7.52, 5.6], [10.01, 0.31, 9.4], [8.32, 6.14, 6.93], [2.66, 7.63, 2.09], [1.32, 6.94, 5.59], [3.04, 4.06, 6.1], [5.53, 3.42, 8.51], [1.1, 4.45, 7.98], [7.21, 6.28, 0.31], [1.62, 4.61, 0.27], [1.7, 1.79, 7.97], [6.14, 4.69, 5.73], [1.07, 7.58, 10.73], [3.59, 6.08, 3.96], [9.91, 5.69, 9.31], [7.96, 2.23, 1.67], [9.83, 0.97, 6.41], [2.36, 0.1, 3.0], [5.71, 4.78, 2.83], [10.01, 0.12, 1.52], [1.66, 1.7, 0.08], [9.64, 4.95, 1.2], [9.16, 8.73, 10.37], [10.88, 3.79, 5.76], [10.17, 2.58, 10.58], [10.9, 2.88, 2.54], [6.45, 9.39, 10.48], [8.76, 3.22, 7.79], [3.77, 0.68, 6.02], [4.99, 0.94, 1.37], [2.74, 6.68, 8.88], [3.79, 9.03, 10.44], [6.72, 1.26, 6.34], [5.19, 2.27, 3.94], [1.19, 10.08, 6.02], [1.47, 1.77, 5.04], [6.14, 10.2, 4.7], [6.15, 6.46, 8.71], [1.71, 9.98, 8.73], [4.68, 9.4, 1.92], [7.3, 1.24, 9.59], [5.12, 3.28, 0.2]]}}, "density": {"method": "The volume that VASP's r²SCAN+rVV10 gave after the learned potential's quench.", "known_error": "It was 4% from the measured density (root mean square) in 45 oxide glasses and dense films.", "g_per_cm3": 5.9}, "thermal_conductivity": {"method": "Calculated by the harmonic theory of Allen and Feldman, in r²SCAN+rVV10 without spin, by our plane-wave PAW DFT code. That relaxed the cell's atoms again at its volume, to 0.003 eV/Å, and found its force constants by perturbation theory, at 500 eV and Γ. They were interpolated to 4×4×4 wavevectors, with the long-ranged forces of the Born charges. A mode's diffusivity sums its couplings to the others by the heat flux, and we gave that sum's delta function a Gaussian's standard deviation of 1 meV, which is four spacings of the lower half of the modes. The modes have Bose–Einstein statistics, and the structure is frozen at every temperature. Anharmonicity, the long free paths of sound waves, any electrons' heat and a film's interfaces are left out.", "known_error": "It usually reads low, and it failed its check on films. For about 55 bulk oxide glasses at room temperature, it gave a median 0.8 of the measured value, and 0.65 to 1.1 for eight in ten. About a quarter of those were measured as diffusivities, which we multiplied by our own heat capacities. For 19 oxide and nitride films the median was 0.8 too, but that range was 0.5 to 1.6, and it predicted the changes between one laboratory's films no better than assuming none. In–Zn and In–Ga–Zn oxides read 0.45 to 0.75, and no oxide of Hf or Zr could be checked. Other temperatures are nearly unchecked, and the cold values can be much lower still, as Si₃N₄'s was at 100 K.", "at_300_k_w_per_m_k": 0.719, "along_x_y_and_z_at_300_k_w_per_m_k": [0.701, 0.738, 0.719], "by_temperature_w_per_m_k": {"100 K": 0.418, "150 K": 0.54, "200 K": 0.621, "250 K": 0.679, "300 K": 0.719, "400 K": 0.769, "500 K": 0.797, "600 K": 0.813}}, "dielectric_response": {"method": "Perturbation theory in r²SCAN+rVV10 by our DFT code, on a shifted 2×2×2 mesh, with the ions' part from the harmonic modes at Γ. One soft mode can dominate that part in a cell.", "known_error": "These weren't themselves checked against measurements. In 356 oxide cells both constants were a median 2% above those of a method in VASP, whose static constant erred by about 25% against measured oxides. That one was 1.6 to 1.8 times too high for five of nine films with much La or Zr, and only 0.4 to 0.6 of the four highest measured constants, those of Nb₂O₅, SrTa₂O₆, LaLuO₃ and a bismuth borate.", "electronic_dielectric_constant": 3.98, "static_dielectric_constant": 16.0, "mean_born_charges_e": {"Ga": 2.91, "In": 3.2, "O": -2.03}}, "notes_on_the_results": {"remarks": ["1 of the 6 melts showed Bragg peaks at first, and ended amorphous only when cooled again, faster."]}, "run_times": ["r²SCAN+rVV10 relaxation, perturbation theory with a field and Allen–Feldman sums in our DFT code (100 atoms): 666 s on 16 vCPUs (AMD EPYC)."]}